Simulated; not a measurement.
{"formula": "CsLi2Cu2Br6", "space_group": "P-1", "property": "relaxed structure and formation energy", "method": {"name": "r²SCAN+rVV10", "program": "dft"}, "notes": ["The hull is built from a list of measured and predicted phases of these elements, in the same method. Most of those were relaxed by a learned potential and then loosely by DFT, which in a few left the potential's cell as it was.", "In our tests the cohesive energies of 22 transition metals missed by 0.4 eV per atom on average, and a compound carries its elements' errors in proportion.", "The states at the Fermi level are averaged over about 0.1 eV.", "A label such as Br1 counts that element's sites, in the structure's order.", "The formation energy is relative to bcc Cs, bcc Li, fcc Cu and solid Br₂.", "Our list of phases has no other structure of this formula, so none was compared.", "r²SCAN binds monovalent Cu in halides too weakly against divalent Cu and the metal, by 0.3 to 0.5 eV for each Cu atom in our tests against measurement. So it makes the real CuCl, CuBr and CuI unstable, and halides with less Cu too stable.", "Without a U, r²SCAN+rVV10 can turn an insulating oxide or halide with moments into a metal.", "r²SCAN+rVV10 can give a metal moments that are too large, or that the real one lacks, and can choose the wrong order."], "caution": "Some of these results are doubtful; see the notes after them.", "structure": {"cell": {"a": 7.091, "b": 5.779, "c": 7.828, "alpha": 90.46, "beta": 88.28, "gamma": 114.48}, "sites": [["Cs", "1a", 0, 0, 0], ["Li", "2i", 0.2833, 0.6858, 0.56], ["Cu", "2i", 0.4455, 0.626, 0.1784], ["Br", "2i", 0.1001, 0.5629, 0.2739], ["Br", "2i", 0.3296, 0.1673, 0.5913], ["Br", "2i", 0.4591, 0.727, 0.8757]], "relaxed_in": "r²SCAN+rVV10", "before_relaxation": {"source": "a calculated one from the Alexandria database", "space_group": "P-1", "cell": {"a": 6.841, "b": 6.946, "c": 8.934, "alpha": 104.83, "beta": 110.62, "gamma": 92.37}, "sites": [["Cs", "1a", 0, 0, 0], ["Li", "2i", 0.3559, 0.841, 0.5385], ["Cu", "2i", 0.4693, 0.5323, 0.2858], ["Br", "2i", 0.1329, 0.6201, 0.2462], ["Br", "2i", 0.2838, 0.1877, 0.5069], ["Br", "2i", 0.4046, 0.7609, 0.809]]}}, "values": {"formation_energy_eV_per_atom": -1.172, "energy_above_hull_meV_per_atom": 35, "cohesive_energy_eV_per_atom": 3.1, "band_gap_eV": 0.0, "states_at_fermi_level_per_eV_per_atom": 0.21, "unenhanced_sommerfeld_coefficient_mJ_per_K2_per_mol_of_atoms": 0.5, "density_g_per_cm3": 4.29, "volume_Å3_per_atom": 26.53, "magnetic_order": "ferromagnetic", "kind_of_order_is_decided_in_this_method": false, "net_moment_μB_per_formula_unit": 1.0, "dimensions_of_bonding": 3, "is_polar": false, "nearest_neighbours_Å": {"Cu–Br": 2.4, "Li–Br": 2.57, "Cs–Br": 3.63}, "neighbours": {"Cs": "12 Br at 3.63 to 4.25 Å and 4 Cu (2 at 3.84 and 2 at 3.97 Å) [distorted CsBr₁₂ cuboctahedron]", "Li": "6 Br (5 at 2.57 to 2.78 and 1 at 3.16 Å) [LiBr₆ octahedron, uneven bonds, angles 77 to 101°]", "Cu": "4 Br (1 at 2.40, 1 at 2.42 and 2 at 2.43 Å) [CuBr₄, with angles of 93 to 132°]", "Br1": "1 Cu at 2.42 Å, 2 Li at 2.57 and 2.78 Å and 2 Cs at 3.63 and 3.71 Å", "Br2": "1 Cu at 2.40 Å, 3 Li (1 at 2.67, 1 at 2.75 and 1 at 3.16 Å) and 1 Cs at 3.79 Å", "Br3": "2 Cu at 2.43 Å (87° apart), 1 Li at 2.77 Å and 3 Cs (1 at 3.65, 1 at 4.21 and 1 at 4.25 Å)"}, "shortest_distances_of_other_pairs_Å": {"Li–Cu": 3.24, "Cu–Cu": 3.36, "Li–Li": 3.76}, "lowest_mixture_of_other_formulas": [{"formula": "CsCu2Br4", "space_group": "I4/m", "share_of_atoms": 0.636, "formation_energy_eV_per_atom": -0.904, "structure_is_from": "Alexandria"}, {"formula": "LiBr", "space_group": "Fm-3m", "share_of_atoms": 0.364, "formation_energy_eV_per_atom": -1.736, "structure_is_from": "the Materials Project"}], "energy_above_that_mixture_meV_per_atom": 35}, "notes_on_the_results": {"notes": ["DFT reaches this structure both by itself and after a learned potential has taken the relaxation's first steps. No distortion of lower symmetry was looked for, except any that an order of spins or orbitals brings, so the crystal may be unstable against one.", "The crystal's relaxation moved far from the starting structure.", "Through its 6 Br, Li shares edges with 3 Li and 2 Cu, and corners with 2 Li (Li–Br–Li 164°) and 3 Cu. Through its 4 Br, Cu shares edges with 2 Li and 1 Cu, and corners with 3 Li. That count leaves out Cs.", "The magnetic order is undecided, since the lowest states are too close to rank with confidence.", "Any gap is under 0.05 eV. Its Fermi level lies about 0.3 eV below a gap of about 3.3 eV, with 1 hole between them for every 11 atoms."], "on_the_method": {"known_error": "On compounds with a large volume per atom in our tests, it missed measured formation enthalpies by 0.06 eV per atom and volumes by 1.7% on average. Its competing phases and elements may have used any of our builds. Put on one zero, their energies agreed within 0.13 meV per atom in nine of ten, but about one magnetic run in fifty ended in another state."}}, "run_times": {"relaxation_and_ground_state": ["The learned potential PET-MAD, first guess at the structure, which DFT may not use (11 atoms): 15 s on 4 vCPUs (AMD EPYC).", "r²SCAN+rVV10 single point, 36 runs (spin-polarised): from 4 s (11 atoms, 60 k-points, light settings) to 64 s (22 atoms, 180 k-points) on 16 vCPUs, summing to 9.4 min.", "r²SCAN+rVV10 single point (11 atoms, 60 k-points, light settings): 13 s on 4 vCPUs (Intel Xeon).", "r²SCAN+rVV10 relaxation, 4 runs (11 atoms, spin-polarised): from 11 s (48 k-points, 2 steps) to 39 s (144 k-points, 13 steps) on 16 vCPUs, summing to 97 s.", "r²SCAN+rVV10 single point with band energies, 2 runs (11 atoms, 360 k-points, spin-polarised): 16 s (bands at 7 k-points) and 57 s (bands at 434 k-points) on 16 vCPUs.", "Together these used 3.3 vCPU-hours."]}}